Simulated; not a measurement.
{"formula": "CaYIr", "space_group": "F-43m", "property": "relaxed structure and formation energy", "method": {"name": "r²SCAN", "program": "our DFT code", "known_error": "On alloys and other crystals with few anions or none in our tests, it missed measured formation enthalpies by 0.05 eV per atom and volumes by 1.5% on average. Its competing phases and elements may have used any of our builds. Put on one zero, their energies agreed within 0.13 meV per atom in nine of ten, but about one magnetic run in fifty ended in another state."}, "notes": ["A learned potential took the relaxation's first steps, and DFT finished it. No distortion of lower symmetry was looked for, except any that an order of spins or orbitals brings, so the crystal may be unstable against one.", "The values with spin–orbit coupling rest on a further run, with no atom moved. All the others leave it out. In our tests on six compounds, our DFT code and VASP differed by 0.01 eV per atom on average in the coupling's effect on the formation energy.", "The hull is built from a list of measured and predicted phases of these elements, in the same method. Most of those were relaxed by a learned potential and then loosely by DFT, which in a few left the potential's cell as it was.", "In our tests the cohesive energies of 22 transition metals missed by 0.4 eV per atom on average, and a compound carries its elements' errors in proportion.", "The formation energy is relative to fcc Ca, hcp Y (ferromagnetic in r²SCAN, unlike the real metal; the moments lower that metal by about 40 meV per Y atom) and fcc Ir.", "Our list of phases has no other structure of this formula, so none was compared.", "Its two gaps alone don't show whether spin–orbit coupling has inverted the bands."], "caution": "Some of these results are doubtful; see the notes after them.", "values": {"formation_energy_eV_per_atom": -0.534, "energy_above_hull_meV_per_atom": 83, "cohesive_energy_eV_per_atom": 4.98, "band_gap_eV": 0.0, "states_at_fermi_level_per_eV_per_atom": 0.09, "unenhanced_sommerfeld_coefficient_mJ_per_K2_per_mol_of_atoms": 0.22, "density_g_per_cm3": 6.83, "volume_Å3_per_atom": 26.02, "magnetic_order": "none", "formation_energy_with_spin_orbit_eV_per_atom": -0.511, "band_gap_with_spin_orbit_eV": 0.12, "dimensions_of_bonding": 3, "is_polar": false, "nearest_neighbours_Å": {"Ca–Ir": 2.94, "Y–Ir": 2.94}, "neighbours": {"Ca": "4 Ir at 2.94 Å and 6 Y at 3.39 Å", "Y": "4 Ir at 2.94 Å and 6 Ca at 3.39 Å", "Ir": "4 Ca at 2.94 Å and 4 Y at 2.94 Å"}, "lowest_mixture_of_other_formulas": [{"formula": "Y4Ir3", "space_group": "R-3m", "share_of_atoms": 0.518, "formation_energy_eV_per_atom": -0.859, "structure_is_from": "Alexandria"}, {"formula": "Ca6YIr2", "space_group": "C2/c", "share_of_atoms": 0.333, "formation_energy_eV_per_atom": -0.37, "structure_is_from": "our own calculations"}, {"formula": "Ca3Ir", "space_group": "Pnma", "share_of_atoms": 0.148, "formation_energy_eV_per_atom": -0.327, "structure_is_from": "Alexandria"}], "energy_above_that_mixture_meV_per_atom": 83}, "structure": {"cell": {"a": 6.785}, "sites": [["Ca", "4a", 0, 0, 0], ["Y", "4b", 0.5, 0.5, 0.5], ["Ir", "4c", 0.25, 0.25, 0.25]], "relaxed_in": "r²SCAN", "before_relaxation": {"source": "a calculated one from the Open Quantum Materials Database", "space_group": "F-43m", "cell": {"a": 6.83}, "sites": [["Ca", "4a", 0, 0, 0], ["Y", "4b", 0.5, 0.5, 0.5], ["Ir", "4c", 0.25, 0.25, 0.25]]}}, "notes_on_the_results": {"notes": ["The states at the Fermi level are averaged over about 0.1 eV. Its bands overlap so little that this average may be what gives it most of them, so they and the Sommerfeld coefficient are only rough.", "No lower state came from starting with parallel spins.", "Any gap is under 0.05 eV, as the valence and conduction bands touch or nearly do.", "Its bands, in r²SCAN, touch or overlap only slightly, and that functional can close a real gap."]}, "run_times": {"relaxation_and_ground_state": ["The learned potential PET-MAD, first guess at the structure, which DFT may not use (3 atoms): 12 s on 4 vCPUs (AMD EPYC).", "Our DFT code, r²SCAN single point, 4 runs (3 atoms): from 5 s (432 k-points, light settings) to 10 s (5×5×5 k-mesh, spin-polarised) on 4 vCPUs (Intel Xeon), summing to 31 s.", "Our DFT code, r²SCAN relaxation, 2 runs (3 atoms): 8 s (8×8×8 k-mesh, 4 steps) and 14 s (14×14×14 k-mesh, 3 steps) on 4 vCPUs (Intel Xeon).", "Our DFT code, r²SCAN single point with band energies, 4 runs (3 atoms, 8×8×8 k-mesh): from 8 s (bands at 30 k-points) to 18 s (bands at 108 k-points) on 4 vCPUs (Intel Xeon), summing to 52 s.", "Our DFT code, r²SCAN single point with density of states (3 atoms, 12×12×12 k-mesh): 20 s on 4 vCPUs (Intel Xeon).", "Our DFT code, r²SCAN+SOC single point with density of states (3 atoms, 12×12×12 k-mesh): 11 s on 16 vCPUs (Intel Xeon).", "Our DFT code, r²SCAN+SOC single point with band energies (3 atoms, 12×12×12 k-mesh, bands at 8 k-points): 24 s on 4 vCPUs (Intel Xeon).", "Our DFT code, r²SCAN+SOC single point with band energies (3 atoms, 12×12×12 k-mesh, with a search for the band edges over many further k-points): 6 s on 16 vCPUs (AMD EPYC).", "Together these used 15 vCPU-minutes."]}}